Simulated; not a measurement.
{"formula": "PdAu2Ga4", "space_group": "C2/m", "property": "plasma frequency and Fermi velocity", "method": {"name": "r²SCAN", "program": "The DFT code and BoltzTraP2 26.3.1", "known_error": "In our tests on 28 metals, its plasma frequencies missed the measured ones by 13% in the median and were mostly too high, most of all in the magnets Fe and FeSn, at 1.7 and 2.6 times the measured."}, "notes": ["BoltzTraP2 interpolated the bands from 1334 irreducible k-points. The sums over the Fermi surface are at 300 K, without spin–orbit coupling. The plasma frequency is Drude's, unscreened. All electrons are taken to have one mean free path λ, which isn't calculated. Correlations that make electrons heavier are left out."], "structure": {"cell": {"a": 12.897, "b": 3.41, "c": 6.306, "beta": 116.71}, "sites": [["Pd", "2a", 0, 0, 0], ["Au", "4i", 0.2481, 0, 0.2938], ["Ga", "4i", 0.0865, 0, 0.4551], ["Ga", "4i", 0.3701, 0, 0.0659]], "relaxed_in": "r²SCAN", "starting_structure": "a calculated one from the Alexandria database"}, "values": {"plasma_frequency_eV": 5.78, "rms_fermi_velocity_1e5_m_per_s": 9.27, "resistivity_times_mean_free_path_1e-16_ohm_m2": 14.3, "lowest_plasma_frequency_eV": 4.8, "highest_plasma_frequency_eV": 6.65, "resistivity_times_mean_free_path_along_best_axis_1e-16_ohm_m2": 11.4, "resistivity_times_mean_free_path_along_worst_axis_1e-16_ohm_m2": 19.9}, "ground_state": {"method": "r²SCAN", "program": "dft", "energy_above_hull_meV_per_atom": 64, "magnetic_order": "none"}, "notes_on_the_results": {"notes": ["The plasma frequency is 6.65 eV at 7° from c, 5.73 along b and 4.80 at 7° from the normal to the bc plane, with a root mean square of 5.78. On their own k-mesh, these sums have 0.26 states per eV and atom at the Fermi level.", "The resistivity times λ is 11.4 × 10⁻¹⁶ Ω m² at 5° from c, 13.8 along b and 19.9 at 5° from the normal to the bc plane, with a harmonic mean of 14.3."]}, "run_times": {"this_property": ["r²SCAN single point with band energies, 5 runs (7 atoms, 384 k-points): from 8 s (bands at 176 k-points) to 21 s (bands at 1,334 k-points) on 16 vCPUs (AMD EPYC), summing to 67 s.", "BoltzTraP2, band interpolation and Boltzmann transport, 3 runs (7 atoms, 5 bands): from 9 s (463 irreducible k-points) to 15 s (1,334 irreducible k-points) on 4 vCPUs (AMD EPYC), summing to 34 s.", "Together these used 20 vCPU-minutes."]}}